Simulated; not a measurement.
{"formula": "Tl3Pb2US6", "space_group": "C2/m", "property": "magnetic ground state among collinear orders", "method": {"name": "r²SCAN+rVV10", "program": "dft", "known_error": "On compounds of Ce, Yb and the actinides in our tests, it told rightly whether a magnet has a net moment or is an antiferromagnet in 29 of 41, and gave moments to 30 of 43 that have no magnetic order. Its competing phases and elements may have used any of our builds. Put on one zero, their energies agreed within 0.13 meV per atom in nine of ten, but about one magnetic run in fifty ended in another state."}, "notes": ["The moments are spins alone, and a site's is that within a sphere whose radius is about 0.4 of its atom's shortest bond.", "A label such as S1 counts that element's sites, in the structure's order.", "The values with spin–orbit coupling rest on a further run, with no atom moved and the spins started along c. All the others leave it out. A small change in an actinide's spin doesn't show that the coupling matters little.", "A partly filled 5f shell has several states in r²SCAN, and a calculation can end in one that is up to 0.1 eV per atom above the lowest, with another gap and another ranking of the magnetic orders.", "The moments on uranium are the spins alone, without the orbital moment, which opposes the spin and is usually as large or larger. The real moments on uranium, and their order, may be quite different, or they may vanish.", "r²SCAN puts the filled 5f levels of uranium too high and the empty ones too low, so the real gap may be much wider than r²SCAN's.", "With spin–orbit coupling a gap in r²SCAN+rVV10 is usually too narrow, so it needn't be nearer the real one than the gap without."], "caution": "Some of these results are doubtful; see the notes after them.", "structure": {"cell": {"a": 7.268, "b": 12.421, "c": 7.608, "beta": 107.89}, "sites": [["Tl", "2a", 0, 0, 0], ["Tl", "4g", 0, 0.328, 0], ["Pb", "4h", 0, 0.166, 0.5], ["U", "2d", 0, 0.5, 0.5], ["S", "4i", 0.2751, 0, 0.7179], ["S", "8j", 0.2175, 0.3498, 0.7047]], "relaxed_in": "r²SCAN+rVV10", "starting_structure": "a calculated one from the Alexandria database"}, "values": {"magnetic_order": "antiferromagnetic", "kind_of_order_is_decided_in_this_method": true, "net_moment_μB_per_formula_unit": 0.0, "site_moments_μB": {"U": [1.22, -1.22], "S1": [0.04, -0.04], "S2": [0.05, -0.05]}, "with_spin_orbit": {"sizes_of_spin_moments_μB": {"U": 1.11}}, "without_it_on_the_same_k_points": {"sizes_of_spin_moments_μB": {"U": 1.23}}, "list_of_orders": [{"order": "the ground state's order (spins opposed in none of the U–U pairs at 7.20 Å and all at 7.61 Å)", "energy_meV_per_magnetic_atom": -2.9}, {"order": "spins opposed in all of the U–U pairs at 7.20 Å and all at 7.61 Å", "energy_meV_per_magnetic_atom": -2.0}, {"order": "spins opposed in half of the U–U pairs at 7.20 Å and none at 7.61 Å", "energy_meV_per_magnetic_atom": -1.8}, {"order": "spins opposed in all of the U–U pairs at 7.20 Å and none at 7.61 Å", "energy_meV_per_magnetic_atom": -1.0}, {"order": "parallel spins", "energy_meV_per_magnetic_atom": 0}]}, "ground_state": {"method": "r²SCAN+rVV10", "program": "dft", "energy_above_hull_meV_per_atom": 0}, "notes_on_the_results": {"notes": ["By their coarse meshes of k-points, the list's energies can be several meV off.", "Spins are parallel out to 7.27 Å, and opposed in all of the U–U pairs at 7.61 Å and in all at 8.76 Å. The spins form alternating (001) layers, 7.2 Å apart. With its spins parallel, the net moment is 1.00 μB per formula unit, which counts the spin outside the spheres too.", "This is the lowest state found from seven collinear starts. The list's distances and energies, per U, are from rougher runs with fewer k-points, on the structure relaxed from parallel spins. With the two compared states relaxed and with the full k-points, this state lies 2.4 meV per U below parallel spins. The list leaves out further states, from −0.9 up."]}}